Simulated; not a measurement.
{"formula": "K8Pd3H8", "space_group": "C2/m", "property": "band gap", "method": {"name": "HSE06, without phonons or spin–orbit coupling, but for the values that name the coupling", "program": "dft", "known_error": "In our tests on nine compounds of Pd, Pt or Ir without moments, none an oxide, fluoride or chloride, HSE06 missed the measured gap by 0.3 eV on average, either way."}, "notes": ["Coordinates of k are in the reciprocal axes of the conventional cell."], "values": {"band_gap_eV": 1.53, "gap_type": "direct", "valence_top_at": "zone-boundary point k = (0.5, 0.5, 0)", "conduction_bottom_at": "zone-boundary point k = (0.5, 0.5, 0)", "least_direct_gap_eV": 1.53, "band_gap_with_spin_orbit_eV": 1.51}, "structure": {"cell": {"a": 20.379, "b": 5.431, "c": 7.99, "beta": 109.59}, "sites": [["K", "4i", 0.1109, 0, 0.4321], ["K", "4i", 0.1677, 0, 0.9479], ["K", "4i", 0.2895, 0, 0.7056], ["K", "4i", 0.4734, 0, 0.2254], ["Pd", "2a", 0, 0, 0], ["Pd", "4i", 0.3208, 0, 0.3116], ["H", "4i", 0.0202, 0, 0.8133], ["H", "4i", 0.2345, 0, 0.3215], ["H", "4i", 0.3221, 0, 0.0942], ["H", "4i", 0.3878, 0, 0.5138]], "relaxed_in": "r²SCAN", "starting_structure": "a calculated one from the Alexandria database"}, "ground_state": {"method": "r²SCAN", "program": "dft", "energy_above_hull_meV_per_atom": 36, "band_gap_eV": 1.01, "magnetic_order": "none"}, "notes_on_the_results": {"notes": ["The gap with spin–orbit coupling is HSE06's, less the 0.02 eV that the coupling takes from the gap in r²SCAN on this structure."]}, "run_times": {"this_property": ["HSE06 single point with band energies (19 atoms, 48 k-points, bands at 3 k-points): 34 s on 32 vCPUs (Intel Xeon).", "r²SCAN+SOC single point with band energies (19 atoms, 24 k-points, with a search for the band edges over many further k-points): 27 s on 16 vCPUs (Intel Xeon).", "Together these used 25 vCPU-minutes.", "Of these, the runs added for a study of the band edges with spin–orbit coupling (methods run: r²SCAN+SOC) used 7.2 vCPU-minutes.", "A calculation may also rest on runs that weren't added for it."]}}